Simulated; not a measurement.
{"material": "amorphous Al₆₄B₂₁Zr₁₅ oxynitride with 14% N", "nominal_atomic_percent": {"Al": 25.89, "B": 8.5, "N": 8.34, "O": 51.21, "Zr": 6.07}, "how_its_cells_were_made": "The learned potential PET-MAD-S 1.6 cooled 6 melts of about 100 atoms (starting temperature 3500 to 4200 K) at 96 to 120 K/ps, with its pressure corrected to DFT's, to 45% of their starting temperature, and then to 300 K in a few ps. VASP, in r²SCAN+rVV10 without spin, then relaxed each glass's atoms and volume at 0 K. Springs kept the hot anions from pairing. So fast a quench leaves more disorder than a real glass has, and the composition may really crystallise or unmix.", "cell": "Number 5 of 6. One cell's values scatter about the glass's.", "atoms_in_the_cell": {"Al": 26, "B": 8, "N": 8, "O": 51, "Zr": 6}, "structure": {"method": "A learned potential's quench, last relaxed in r²SCAN+rVV10 by our DFT code.", "cubic_cell_side_angstrom": 10.136, "positions_angstrom": {"Al": [[8.51, 7.22, 4.21], [8.47, 2.14, 6.4], [6.55, 2.18, 3.57], [3.63, 8.33, 5.82], [6.99, 4.56, 5.95], [0.71, 4.14, 9.81], [2.33, 0.09, 2.61], [3.05, 5.3, 2.34], [9.2, 5.04, 7.32], [4.11, 4.81, 9.47], [2.24, 6.29, 8.01], [5.43, 6.13, 4.0], [5.84, 4.2, 1.55], [2.18, 1.86, 9.97], [0.56, 2.13, 4.8], [8.49, 4.26, 3.57], [9.04, 7.14, 9.42], [3.93, 3.16, 3.67], [7.54, 4.12, 9.37], [8.39, 9.96, 4.3], [7.45, 6.33, 1.99], [5.65, 9.14, 3.63], [2.16, 8.0, 0.5], [4.43, 0.34, 1.03], [8.92, 2.21, 1.12], [1.18, 6.37, 5.54]], "B": [[0.52, 8.48, 3.98], [0.42, 0.57, 7.15], [1.4, 2.6, 2.22], [2.82, 7.74, 3.36], [4.6, 5.9, 6.79], [1.45, 4.16, 3.92], [5.01, 2.38, 9.68], [2.33, 9.87, 7.93]], "N": [[1.95, 8.79, 3.86], [5.65, 5.71, 5.83], [3.65, 5.08, 7.5], [2.26, 3.65, 2.68], [9.48, 8.93, 3.27], [5.53, 1.05, 9.85], [6.6, 7.52, 3.36], [0.6, 2.72, 1.02]], "O": [[7.23, 5.0, 0.75], [9.37, 4.98, 9.24], [4.31, 9.96, 2.78], [3.92, 7.43, 4.13], [8.46, 0.53, 0.97], [2.62, 7.05, 2.13], [6.91, 1.5, 7.07], [8.9, 5.92, 2.98], [3.47, 9.62, 7.14], [2.49, 0.41, 9.07], [1.25, 1.48, 3.18], [0.46, 7.41, 0.11], [2.12, 3.3, 5.01], [7.94, 8.65, 5.45], [8.81, 9.03, 9.23], [6.39, 9.05, 8.02], [4.97, 2.12, 4.74], [0.82, 5.52, 7.08], [5.22, 6.36, 9.31], [5.28, 2.74, 2.41], [2.71, 7.68, 8.96], [9.29, 0.91, 7.53], [9.62, 3.46, 6.54], [3.96, 8.8, 0.59], [9.13, 1.25, 4.94], [0.08, 7.53, 4.91], [8.42, 6.78, 7.82], [7.46, 4.33, 7.6], [0.05, 3.66, 3.92], [3.8, 2.19, 7.15], [4.69, 7.34, 7.01], [8.27, 5.78, 5.5], [7.44, 3.22, 4.91], [1.38, 9.39, 1.32], [6.58, 4.97, 3.08], [5.76, 3.58, 9.62], [1.24, 2.83, 8.71], [4.31, 5.02, 1.14], [1.04, 9.55, 7.53], [8.11, 7.44, 0.8], [1.62, 5.52, 4.11], [8.01, 2.83, 2.5], [4.15, 4.92, 3.71], [2.14, 5.2, 9.6], [2.35, 7.28, 6.38], [8.23, 2.53, 9.66], [6.86, 0.41, 3.65], [5.11, 9.31, 5.33], [3.68, 2.88, 9.66], [2.94, 1.26, 1.34], [1.18, 1.39, 6.32]], "Zr": [[2.28, 3.34, 7.07], [4.74, 8.17, 9.02], [5.09, 0.95, 6.44], [9.52, 8.98, 1.15], [7.67, 0.5, 9.01], [6.92, 7.54, 6.7]]}}, "density": {"method": "The volume that VASP's r²SCAN+rVV10 gave after the learned potential's quench.", "known_error": "It was 4% from the measured density (root mean square) in 45 oxide glasses and dense films.", "g_per_cm3": 3.61}, "thermal_conductivity": {"method": "Calculated by the harmonic theory of Allen and Feldman, in r²SCAN+rVV10 without spin, by our plane-wave PAW DFT code. That relaxed the cell's atoms again at its volume, to 0.003 eV/Å, and found its force constants by perturbation theory, at 500 eV and Γ. They were interpolated to 4×4×4 wavevectors, with the long-ranged forces of the Born charges. A mode's diffusivity sums its couplings to the others by the heat flux, and we gave that sum's delta function a Gaussian's standard deviation of 1.6 meV, which is four spacings of the lower half of the modes. The modes have Bose–Einstein statistics, and the structure is frozen at every temperature. Anharmonicity, the long free paths of sound waves, any electrons' heat and a film's interfaces are left out.", "known_error": "It usually reads low, and it failed its check on films. For about 55 bulk oxide glasses at room temperature, it gave a median 0.8 of the measured value, and 0.65 to 1.1 for eight in ten. About a quarter of those were measured as diffusivities, which we multiplied by our own heat capacities. For 19 oxide and nitride films the median was 0.8 too, but that range was 0.5 to 1.6, and it predicted the changes between one laboratory's films no better than assuming none. In–Zn and In–Ga–Zn oxides read 0.45 to 0.75, and no oxide of Hf or Zr could be checked. Other temperatures are nearly unchecked, and the cold values can be much lower still, as Si₃N₄'s was at 100 K.", "cautions": ["Some of these results are doubtful; see the notes after them."], "at_300_k_w_per_m_k": 1.25, "along_x_y_and_z_at_300_k_w_per_m_k": [1.26, 1.27, 1.23], "by_temperature_w_per_m_k": {"100 K": 0.49, "150 K": 0.767, "200 K": 0.979, "250 K": 1.14, "300 K": 1.25, "400 K": 1.4, "500 K": 1.49, "600 K": 1.54}, "notes_on_the_results": {"cautions": ["In this cell, some interpolated modes away from Γ are imaginary, and are left out."]}}, "dielectric_response": {"method": "Perturbation theory in r²SCAN+rVV10 by our DFT code, on a shifted 2×2×2 mesh, with the ions' part from the harmonic modes at Γ. One soft mode can dominate that part in a cell.", "known_error": "These weren't themselves checked against measurements. In 356 oxide cells both constants were a median 2% above those of a method in VASP, whose static constant erred by about 25% against measured oxides. That one was 1.6 to 1.8 times too high for five of nine films with much La or Zr, and only 0.4 to 0.6 of the four highest measured constants, those of Nb₂O₅, SrTa₂O₆, LaLuO₃ and a bismuth borate.", "electronic_dielectric_constant": 3.42, "static_dielectric_constant": 14.9, "mean_born_charges_e": {"Al": 2.89, "B": 2.23, "N": -2.26, "O": -2.02, "Zr": 4.64}}, "run_times": ["r²SCAN+rVV10 relaxation, perturbation theory with a field and Allen–Feldman sums in our DFT code (99 atoms): 364 s on 16 vCPUs (AMD EPYC)."]}